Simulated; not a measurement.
{"film": "amorphous Ga–Zn oxide (Ga:Zn = 1:2)", "defect": "one added H", "series": "Added H atoms in amorphous Ga–Zn oxide (Ga:Zn = 1:2), from site to site", "method": "Plane-wave PAW DFT in our DFT code, at the one k-point (¼, ¼, ¼) and at the film's own fixed lattice. r²SCAN found the structures, with the middle of a smooth cutoff at 330 eV in the searches and then at 540 eV. HSE06, DD-PBE0 and HISS are single points at those structures, at 510 eV. DD-PBE0 has 1/ε∞ = 0.302 of exact exchange, by the film's calculated ε∞, and HISS is a double range-separated hybrid. An even number of electrons was relaxed without spin, and then tested for a lower magnetic state in r²SCAN, but in the hybrids only at saddles with a narrow gap. \"HSE06, relaxed\" is no single point, but has each structure converged again in HSE06. At each charge DFT relaxed starting structures about the site, and for a full shell that stayed there a learned potential proposed more. The lowest form at the site was taken, which needn't be the lowest in the cell. Where hops were searched, it then settled, step by step, into any lower minimum that it reaches with its electrons kept, either over less than 0.2 eV or, if that minimum is no hop away, by a way no higher than its lowest hop. Values are for the settled form unless they say otherwise. H was searched throughout one sphere, of radius 3.5 Å about an O, so its forms lie at different places. At +1 it's a hydroxyl. At −1 it was searched as H⁻ on metal, and separately as a hydroxyl beside two electrons that metals trap within 4.2 Å of the H, and a level takes the lower of those in each method unless it says otherwise. That second search mostly began by drawing two metals together as the O between them made way. It had no learned potential, hops or settling, so how fast its form arises is unknown, and charge 0 wasn't started from it. A formation energy has the Fermi level at the conduction edge, counts O from ½O₂ and H from ½H₂ at rest, and has Kumagai and Oba's correction for a charge's images. A level (q/q′) is the Fermi level at which those charges tie. Levels are counted from the same method's conduction edge in the perfect cell, with its atoms at rest, so a negative one is in the gap and a positive one in the band. That edge is at Γ, from a 2×2×2 mesh. Electrons that spread over more than a quarter of the atoms are the band's, and give no value. Atoms' shares and charges, lengths and harmonic wavenumbers are r²SCAN's. A free energy adds the ideal gas and three modes for each atom that comes or goes, and no other change in the film's vibrations or edges. To see whether the glass itself had relaxed, each full shell's form was undone, with any missing O put back in the best of up to 25 holes. A form one hop away wasn't, and may include such a gain. It's the end of one of the lowest few hops, and others may end lower. In, Ga and Zn count as bonded to O within 2.65, 2.35 and 2.5 Å, and to H within 2.45, 2.2 and 2.25. A bond to O is broken or made if it passes that by 0.15 Å on both sides. Coordinates are in Å from the O, the vacant site, the H or the middle of two H.", "film's_making": "The film is modelled by 7 cubic, periodic and stoichiometric cells of 156 atoms, with no surface and no hydrogen of their own. A learned potential cooled each from a melt, at 30 K/ps from 1,900 to 700 K, at no pressure. Most compositions were cooled more slowly, but those like this one then tend to crystallise. 1 more of this film's cells was dropped for beginning to crystallise. r²SCAN relaxed the cells to zero pressure, though a cube keeps a shear stress of about 1 GPa, and aged them: it put a vacancy (neutral, and +2) or a proton at each O, or a hydride beside each metal atom, relaxed, undid that and relaxed again, and kept any form that was over 0.04 eV lower with no O–O or metal–metal bond. A wider search can still find lower ones. A sputtered or ALD film isn't made so, and its structure may differ.", "known_errors": "At 34 sites r²SCAN's search was repeated with twice the effort and another seed. Of their 60 forms, 49 kept their energy within 0.05 eV. Seven came out lower, by up to 0.4 eV (about 30% of r²SCAN's gap), and four higher, by up to 0.75. Forms in five compositions were relaxed again in cells eight times as large, in r²SCAN at the lower cutoff and with no new search. Some bare vacancies then gave their electrons to the band, and fell by 0.4 to 1.5 eV (30% of r²SCAN's gap or more), so the small cell can hold forms that a film wouldn't. They were all three neutral ones whose filled level lay within 0.3 eV of the conduction edge, three of 13 from there to 0.7, and seven of nine at +1 within 0.6, but none of 13 deeper forms. With electrons kept at the defect, 39 levels moved by 0.05 eV (root mean square; 4% of that gap), and 81 formation energies by 0.06, but 20 others, in which more than five atoms move over 0.5 Å, by 0.18 (15%). At the same structures, 16 r²SCAN levels differed in VASP by 0.04 eV, and 40 formation energies by 0.07 (root mean squares; 3 and 5% of the gap). From each method's conduction edge, 29 levels lay on average 0.57 eV higher in r²SCAN than in the RPA with G₀W₀'s edge, and 0.40 higher in HSE06 (19 and 14% of G₀W₀'s gap). DD-PBE0's and HISS's differed from the RPA's by 2 and 5% of it (root mean squares), though their gaps are 17% wider. Those tests were made before the hydroxyl was searched at −1. With about twice the starts its energy stayed within 0.05 eV at 17 of 24 sites, fell at six, by up to 0.3 eV (about 25% of r²SCAN's gap), and rose at one, by 0.4. A site then also starts from the whole cell's other minima, which lowered about one in eight, by a median of 0.3 eV and up to 1.2. Others may be missed by as much. In cells eight times as large, 20 forms with two electrons trapped beside one H were relaxed again too. Five of the nine whose filled level lay over r²SCAN's conduction edge or within 0.3 eV of it gave them to the band, but none of 11 deeper ones. With their electrons kept, their levels moved by 0.05 eV (root mean square; 3% of r²SCAN's gap). With the hydroxyl, 13 r²SCAN levels differed in VASP by 0.02 eV (2% of the gap), and 11 lay on average 0.57 eV over the RPA's, HSE06's 0.36 over, DD-PBE0's 0.04 under and HISS's 0.06 over (19, 12, 1 and 2% of G₀W₀'s gap). The correction for images puts its whole charge at the H, which by a model of two point charges lowers its level by about 0.02 eV.", "lab_check": "We found no measured thermodynamic level or formation energy of this defect in an amorphous film, so those and their trends with composition are unchecked. r²SCAN and HSE06 make H a shallow donor in crystalline ZnO, In₂O₃ and β-Ga₂O₃, as H or muonium is observed to be, while DD-PBE0 and HISS put its (+1/−1) level 0.3 eV under β-Ga₂O₃'s conduction edge. In dense amorphous InGaZnO₄ each method makes the lowest H⁺ stabler than the lowest H⁻ up to the conduction edge, in all eight cells, and in HSE06 no neutral atom was stable at any of 58 sites, as measured carriers and muons imply. A hydroxyl beside two trapped electrons, which was searched after that check, is stabler than the cell's lowest H⁺ at the edge in one of them in DD-PBE0 and HISS, and in none in r²SCAN or HSE06. With no bar set, H⁻'s filled level there (at the 50 or so sites where it stood out from the valence band) was on average 27% shallower in HSE06 than a measured state that grows with H but may be OH's, and 3 to 6% deeper in HISS and DD-PBE0. Five of hydrogen's harmonic wavenumbers in crystalline ZnO and In₂O₃ were 5.3% from measured ones in r²SCAN (root mean square, with the stretches' anharmonicity taken out), which just misses our bar of 5%. HSE06's gap of amorphous InGaZnO₄ is 21% under measured ones, and DD-PBE0's and HISS's are 8 to 9% over.", "cell": {"atoms": "Ga24 Zn48 O84", "side_Å": 12.61, "film's_density_g/cm³": 5.14}, "site": "cell 3, site 128, an O that was chosen at random, apart from its cell's others", "cell's_gap_eV": {"r²SCAN": 1.33, "HSE06": 2.56, "DD-PBE0": 3.78, "HISS": 3.45, "HSE06, relaxed": 2.59}, "calculated_static_permittivity_in_the_correction": 10.6, "charges": [{"charge": "+1", "starting_structures": "55, of which 14 went to another place or bonding", "hydrogen_is": "a hydroxyl", "hydrogen": [{"nearest_O_Å": 0.974, "next_O_Å": 2.22, "between_those_O_Å": 3.03, "nearest_O's_metals": "Ga at 1.87 Å (4 O), Zn at 2.08 Å (4 O), Zn at 2.20 Å (4 O)", "Bader_charge_e": 0.62}], "from_the_chosen_site_Å": 3.37, "film's_change": {"furthest_move": "O by 0.36 Å"}, "atoms_within_3.5_Å_xyz": "H 0.00 0.00 0.00; O -0.60 0.74 -0.20; O 2.16 -0.50 -0.12; Zn -0.09 0.80 -2.35; Ga -2.46 0.53 -0.14; Zn -0.09 2.47 0.81; O -0.13 -1.14 -2.40; Zn 2.42 0.52 1.49; O 1.24 1.89 1.94; Zn 2.05 -2.27 0.75; O 1.67 1.53 -2.30; Ga 2.83 0.27 -1.66; O -2.93 -0.49 -1.54; O -3.15 -0.13 1.39", "H's_wavenumbers_cm⁻¹": [3604, 814, 750], "formation_energy_eV": {"r²SCAN": -0.74, "HSE06": -0.49, "DD-PBE0": -0.02, "HISS": -0.23, "HSE06, relaxed": -0.47}, "of_which_the_images'_correction_in_r²SCAN_eV": 0.16, "to_add_for_a_free_energy_eV": {"for its H, against 0.05 bar of H₂": {"250 °C": 0.56}}}, {"charge": "0", "searched_without": "any start from the hydroxyl beside trapped electrons, which with one electron may be a form too, and the lowest", "starting_structures": "2, of which 1 trapped their charge elsewhere in the film and 1 gave electrons to the conduction band", "no_form": "r²SCAN found none here, and the hybrids weren't tried."}, {"charge": "−1", "searched_as": "H⁻ on metal", "starting_structures": "45, of which 10 went to another place or bonding and 7 gave electrons to the conduction band", "hydrogen_is": "H on metal", "hydrogen": [{"nearest_O_Å": 2.396, "its_metals": "Zn at 1.60 Å (4 O), Zn at 1.97 Å (4 O)", "Bader_charge_e": -0.46}], "from_the_chosen_site_Å": 2.52, "film's_change": {"furthest_move": "O by 1.29 Å", "move_over_0.5_Å": "3 O and 1 Zn", "bonds_broken": "2 Zn–O", "bonds_made": "1 Zn–O"}, "atoms_within_3.5_Å_xyz": "H 0.00 0.00 0.00; Zn 0.45 -0.91 -1.23; Zn 0.26 -0.88 1.74; O -1.68 -0.54 1.62; Zn 0.44 2.19 -0.98; Ga -2.16 0.96 0.66; O 2.40 -0.35 -1.16; O 2.04 -0.10 1.81; O -1.09 2.50 0.25; O 0.44 1.11 -2.64; Ga 2.85 0.58 0.33; O -2.68 0.77 -1.11; O 2.09 2.29 0.08; O -0.86 -1.31 -2.73; O -0.31 -2.85 1.41; O 1.11 -2.73 -1.28; Ga -2.03 -2.29 1.05; Zn -1.55 0.71 -2.88", "H's_wavenumbers_cm⁻¹": [1648, 724, 697], "highest_filled_Kohn–Sham_level_with_over_8%_on_H,_where_near_or_over_the_valence_edge_eV": {"HSE06": -2.36, "DD-PBE0": -3.55, "HISS": -3.2, "HSE06, relaxed": -2.37}, "formation_energy_eV": {"r²SCAN": 1.0, "HSE06": 0.77, "DD-PBE0": 0.25, "HISS": 0.43, "HSE06, relaxed": 0.75}, "of_which_the_images'_correction_in_r²SCAN_eV": 0.13, "to_add_for_a_free_energy_eV": {"for its H, against 0.05 bar of H₂": {"100 °C": 0.31}}}, {"charge": "−1", "searched_as": "a hydroxyl beside two trapped electrons", "starting_structures": "83, of which 16 gave electrons to the conduction band, 22 went to another place or bonding and 5 trapped their charge elsewhere in the film", "hydrogen_is": "a hydroxyl", "hydrogen": [{"nearest_O_Å": 0.981, "next_O_Å": 2.02, "between_those_O_Å": 2.92, "nearest_O's_metals": "Ga at 1.94 Å (3 O), Zn at 2.10 Å (4 O), Zn at 2.12 Å (4 O)", "Bader_charge_e": 0.61}], "trapped_electrons": {"in_a_bond_whose_level_is_mixed_with_r²SCAN's_highest_valence_state,_or_lies_under_it": "Ga with 3 O (and gains 0.62 e), Ga with 3 O (and gains 0.62 e)", "closest_of_those_metals": "Ga–Ga at 2.47 Å, against 3.39 in the perfect film"}, "from_the_chosen_site_Å": 3.4, "film's_change": {"furthest_move": "O by 3.02 Å", "move_over_0.5_Å": "5 O and 2 Zn", "bonds_broken": "2 Ga–O and 3 Zn–O", "bonds_made": "1 Ga–O and 4 Zn–O"}, "atoms_within_3.5_Å_xyz": "H 0.00 0.00 0.00; O -0.72 0.63 -0.23; O 1.93 -0.61 -0.08; Zn -0.13 0.82 -2.25; Zn -0.26 2.38 0.82; Ga -2.52 0.23 0.38; O -0.07 -1.10 -2.44; Zn 2.19 0.42 1.57; O 0.91 1.69 2.04; O 1.64 1.52 -2.14; Ga 2.78 0.22 -1.50; Zn 1.97 -2.38 0.82; O -3.04 -1.02 -0.86; Zn -1.81 -1.81 -2.27", "H's_wavenumbers_cm⁻¹": [3451, 955, 852], "trapped_electrons'_Kohn–Sham_level_eV": {"DD-PBE0": -3.6, "HISS": -3.23}, "formation_energy_eV": {"r²SCAN": 0.47, "HSE06": 0.27, "DD-PBE0": -0.19, "HISS": 0.03}, "of_which_the_images'_correction_in_r²SCAN_eV": 0.01, "relaxed_at_+1,_in_r²SCAN_at_the_lower_cutoff": {"over_the_form_given_at_+1_eV": 4.49, "film's_furthest_atom_from_its_first_place_Å": 3.15}}], "level_(+1/−1)_from_the_conduction_edge_eV": {"r²SCAN": 0.61, "HSE06": 0.38, "DD-PBE0": -0.09, "HISS": 0.13}, "that_level_with_each_form_at_−1_eV": {"searched as H⁻ on metal": {"r²SCAN": 0.87, "HSE06": 0.63, "DD-PBE0": 0.13, "HISS": 0.33, "HSE06, relaxed": 0.61}, "searched as a hydroxyl beside two trapped electrons": {"r²SCAN": 0.61, "HSE06": 0.38, "DD-PBE0": -0.09, "HISS": 0.13}}, "stable_charge_at_the_conduction_edge,_before_any_hop": {"r²SCAN": "+1", "HSE06": "+1", "DD-PBE0": "−1", "HISS": "+1"}, "those_methods_agree_on_it": false, "notes": ["In the first form at −1, the film doesn't go back once the defect is undone, but in r²SCAN stays 0.11 eV over where it began.", "In the second form at −1, relaxing in HSE06 led to another structure, with a move of 0.7 Å, so that has no value.", "In the second form at −1, the film doesn't go back once the defect is undone, but in r²SCAN stays 2.73 eV over where it began."], "note_on_the_runs": "A run of rough relaxations has up to four, with the time of all and the steps of the longest.", "run_times": ["rough r²SCAN relaxations of a search, in our DFT code, 54 runs (156 to 157 atoms): 56 to 3,074 s each on 4 vCPUs (AMD EPYC, Intel Xeon).", "relaxations with a learned potential, and not DFT, 2 runs (157 atoms): 7 s each on one shared H100.", "r²SCAN relaxation and single point, in our DFT code, 6 runs (156 to 157 atoms): 153 to 624 s each on 8 vCPUs (AMD EPYC, Intel Xeon).", "single points in HSE06, DD-PBE0, HISS, with the search for lower states, in our DFT code, 4 runs (156 to 157 atoms): 38 to 48 s each on one H100.", "HSE06 relaxation and single point, in our DFT code, 4 runs (156 to 157 atoms): 21 to 37 s each on one H100.", "r²SCAN force constants by finite differences, in our DFT code, 3 runs (157 atoms): 386 to 648 s each on 8 vCPUs (AMD EPYC, Intel Xeon).", "the molecule H₂ in each method, in our DFT code (2 atoms): 42 s on one H200.", "single points in r²SCAN, HSE06, DD-PBE0, HISS, with the search for lower states, in our DFT code (156 atoms): 112 s on one H100.", "single points in HSE06, with the search for lower states, in our DFT code (156 atoms): 38 s on one H100."]}